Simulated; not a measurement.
{"material": "amorphous Si₅₃Al₄₇ oxynitride with 28% N", "family": "silicate glasses and oxynitrides", "design": {"base": "Si", "second": "Al", "second_percent": 47, "third": null, "third_percent": 0, "fourth": null, "fourth_percent": 0, "nitrogen": 28}, "nominal_atomic_percent": {"Al": 18.44, "N": 17.01, "O": 43.75, "Si": 20.8}, "method": "The learned potential PET-MAD-S 1.6 cooled 6 melts of about 102 atoms (starting temperature 3700 to 4200 K) at 82 to 93 K/ps, with its pressure corrected to DFT's, to 45% of their starting temperature, and then to 300 K in a few ps. r²SCAN+rVV10 then relaxed each glass's atoms and volume at 0 K. Springs kept the hot anions from pairing. So fast a quench leaves more disorder than a real glass has, and the composition may really crystallise or unmix. VASP then calculated the cells in r²SCAN+rVV10 at one k-point, without spin. A cell counts as relaxed if no force is over 0.15 eV/Å. A learned potential proposes how the ions follow a strain or a field, and directions in which it slides are pinned. That can leave one cell's modulus a fifth too high. The moduli are Voigt's averages, an upper bound. Neighbours are counted within 1.32 times the cation's usual distance to its three nearest anions, and their means are over the cations. The mean bond length averages each kind of bond's median. The formation energy is from the elements' crystals and molecules, whose runs had their own cutoff and k-meshes, with no correction. The electrons' responses are plain r²SCAN's. The spectrum is of independent electrons on a finer mesh, with the empty bands raised by HSE06's shift. Tauc's line is fitted where α is 30,000 to 200,000 per cm, and no gap is given where it ends well below the cells' lowest transitions. The index is at 633 nm, from ε∞ in a finite field, with that spectrum's dispersion.", "check_against_measurements": {"summary": "Against measurements on dense films and bulk glasses of oxides and oxynitrides, this method's mean error, and its root-mean-square error in a change, were: density 1% low and 5% (45 cases); Young's modulus 18% low and 21% (29 cases); index 1% high and 3% (34 cases); dielectric constant κ 3% low and 37% (76 cases); Tauc gap 13% low and 23% (31 cases, and 1 with no value). Over amorphous materials of all sorts, they were 1% high and 2% for 50 bond lengths, and 1% high and 13% for 53 coordination numbers. No formation energy or thermal conductivity was compared.", "properties": {"density": {"bar": "met", "least_change_taken_as_resolved": "12%"}, "Young's modulus": {"bar": "missed, with an error in a change of 21% (23% among films), against a bar of 11% and 64% for predicting no change", "least_change_taken_as_resolved": "26%"}, "refractive index": {"bar": "missed, with an error in a change of 4.1% among films, against a bar of 3.5% and 19% for predicting no change", "least_change_taken_as_resolved": "7%"}, "dielectric constant κ": {"bar": "missed, with an error in a change of 37% (45% among films), against a bar of 15% and 90% for predicting no change", "least_change_taken_as_resolved": "45%"}, "Tauc gap": {"bar": "missed, with an error in a change of 23%, against a bar of 9% and 39% for predicting no change", "least_change_taken_as_resolved": "26%"}, "mean bond length": {"bar": "missed, with an error in a change of 2.7% among films, against a bar of 2% and 22% for predicting no change", "least_change_taken_as_resolved": "4%"}, "mean coordination number": {"bar": "missed, with an error in a change of 13% (15% among films), against a bar of 10% and 69% for predicting no change", "least_change_taken_as_resolved": "17%"}}}, "density_g_per_cm3": {"mean": 2.855, "standard_error": 0.038, "cells": 6}, "youngs_modulus_gpa": {"mean": 147.896, "standard_error": 4.474, "cells": 6}, "refractive_index": {"mean": 1.718, "standard_error": 0.009, "cells": 4}, "static_dielectric_constant": {"mean": 6.907, "standard_error": 0.195, "cells": 4}, "tauc_gap_ev": {"mean": 5.476, "standard_error": 0.046, "cells": 4}, "mean_coordination": {"mean": 4.138, "standard_error": 0.017, "cells": 6}, "mean_bond_length_angstrom": {"mean": 1.748, "standard_error": 0.006, "cells": 6}, "formation_energy_ev_per_atom": {"mean": -2.471, "standard_error": 0.017, "cells": 6}, "reuss_lower_bound_on_youngs_modulus_gpa": 141.796, "neighbours": {"Al": {"N": {"number": 1.321, "median_distance_angstrom": 1.874}, "O": {"number": 2.973, "median_distance_angstrom": 1.822}}, "N": {"Al": {"number": 1.423, "median_distance_angstrom": 1.874}, "Si": {"number": 1.798, "median_distance_angstrom": 1.712}}, "O": {"Al": {"number": 1.252, "median_distance_angstrom": 1.822}, "Si": {"number": 1.207, "median_distance_angstrom": 1.635}}, "Si": {"N": {"number": 1.472, "median_distance_angstrom": 1.712}, "O": {"number": 2.528, "median_distance_angstrom": 1.635}}}, "spectrum": {"note": "Near and below the gap it includes the defect states that so fast a quench leaves.", "photon_energy_ev": [4.5, 5.0, 5.5, 6.0, 6.5, 7.0, 7.5, 8.0, 8.5], "epsilon_2": [0.002, 0.021, 0.044, 0.116, 0.243, 0.453, 0.738, 1.13, 1.496]}, "notes_on_the_results": {"remarks": ["HSE06's highest filled and lowest empty levels at Γ, which may be a defect's, lie 4.67, 4.65, 4.29, 4.20 eV apart in the cells. It puts the six levels on each side of the gap 0.98 eV further apart, on average, than r²SCAN does.", "Tauc's line is fitted to the cells' mean r²SCAN spectrum of independent electrons, raised by that much, where α is 30,000 to 200,000 cm⁻¹. α first reaches 10,000 cm⁻¹ at 5.70 eV and 100,000 cm⁻¹ at 7.30 eV.", "The cells' own indices are 1.709, 1.696, 1.737, 1.729, and those cells' mean density is 2.857 g/cm³."]}, "run_times": ["melt and quench on the learned potential PET-MAD-S 1.6 (with VASP's single points, to correct its pressure), 6 runs (99 to 102 atoms): 6,686 to 7,732 s each on 4 vCPUs (AMD EPYC).", "r²SCAN+rVV10 relaxation in VASP, 6 runs (99 to 102 atoms): 229 to 351 s each on 16 vCPUs (AMD EPYC, Intel Xeon).", "r²SCAN response to a field in VASP, 4 runs (99 to 102 atoms): 1,022 to 1,433 s each on 16 vCPUs (AMD EPYC).", "r²SCAN+rVV10 force constants in VASP, 4 runs (99 to 102 atoms): 505 to 818 s each on 16 vCPUs (AMD EPYC).", "r²SCAN+rVV10 elastic constants in VASP, 6 runs (99 to 102 atoms): 634 to 1,021 s each on 16 vCPUs (AMD EPYC).", "HSE06 levels in VASP, 4 runs (99 to 102 atoms): 87 to 134 s each on 16 vCPUs (AMD EPYC, Intel Xeon).", "r²SCAN optical spectrum in VASP, 4 runs (99 to 102 atoms): 412 to 711 s each on 16 vCPUs (AMD EPYC)."]}